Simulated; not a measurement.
{"material": "amorphous Si₅₈B₃₂Al₁₀ oxide", "nominal_atomic_percent": {"Al": 3.58, "B": 11.47, "O": 64.16, "Si": 20.79}, "how_its_cells_were_made": "The learned potential PET-MAD-S 1.6 cooled 6 melts of about 101 atoms (starting temperature 4100 to 4500 K) at 110 to 120 K/ps, with its pressure corrected to DFT's, to 45% of their starting temperature, and then to 300 K in a few ps. VASP, in r²SCAN+rVV10 without spin, then relaxed each glass's atoms and volume at 0 K. Springs kept the hot anions from pairing. So fast a quench leaves more disorder than a real glass has, and the composition may really crystallise or unmix.", "cell": "Number 2 of 6. One cell's values scatter about the glass's.", "atoms_in_the_cell": {"Al": 3, "B": 11, "O": 63, "Si": 21}, "structure": {"method": "A learned potential's quench, last relaxed in r²SCAN+rVV10 by our DFT code.", "cubic_cell_side_angstrom": 11.007, "positions_angstrom": {"Al": [[6.73, 8.02, 8.96], [10.8, 2.95, 3.29], [6.91, 9.64, 3.74]], "B": [[9.36, 7.35, 0.99], [5.1, 10.28, 7.77], [3.26, 0.97, 7.9], [7.53, 6.38, 2.24], [10.46, 0.38, 3.43], [0.6, 3.38, 0.8], [0.74, 0.55, 8.37], [0.53, 10.18, 6.22], [1.36, 10.75, 1.98], [4.19, 8.01, 7.8], [5.61, 5.46, 3.06]], "O": [[5.22, 4.39, 2.34], [9.28, 10.93, 2.9], [2.71, 10.95, 2.16], [0.0, 0.69, 9.52], [1.82, 9.79, 6.0], [7.0, 5.65, 3.22], [3.61, 8.01, 6.61], [8.41, 8.35, 8.98], [6.46, 2.16, 3.05], [3.99, 2.18, 2.1], [3.85, 10.72, 8.0], [4.59, 6.48, 0.23], [2.92, 8.15, 4.14], [10.73, 7.07, 8.34], [1.11, 2.84, 6.33], [3.61, 4.64, 9.53], [3.81, 7.3, 8.87], [0.17, 10.94, 7.29], [1.98, 6.09, 10.43], [1.15, 7.24, 6.04], [5.21, 4.41, 7.21], [7.77, 4.14, 7.52], [3.93, 2.06, 7.47], [9.36, 3.86, 2.91], [10.07, 2.96, 7.97], [6.5, 6.52, 8.13], [4.72, 6.36, 3.52], [8.93, 6.23, 1.87], [1.99, 1.08, 8.35], [9.35, 8.55, 1.56], [5.5, 8.82, 4.28], [1.64, 3.37, 10.91], [10.72, 4.47, 0.69], [7.94, 2.42, 9.51], [6.33, 4.46, 9.65], [5.98, 8.54, 10.46], [10.7, 5.12, 6.53], [8.18, 1.52, 6.98], [0.61, 10.72, 3.1], [3.38, 3.78, 5.48], [10.46, 1.5, 4.18], [1.06, 3.93, 3.98], [4.54, 8.42, 1.9], [8.29, 9.81, 6.63], [6.85, 7.17, 1.41], [9.23, 10.79, 0.29], [1.19, 4.35, 8.49], [10.79, 9.16, 9.85], [6.12, 0.07, 7.42], [6.99, 0.24, 4.9], [9.68, 6.96, 10.77], [7.15, 9.99, 2.04], [0.88, 10.54, 0.73], [6.06, 2.6, 0.48], [5.35, 8.9, 7.94], [4.65, 0.49, 3.94], [8.29, 8.75, 4.26], [9.5, 7.42, 6.11], [0.43, 2.43, 1.72], [2.41, 1.69, 4.25], [8.1, 4.17, 0.54], [10.56, 9.7, 5.38], [5.65, 2.43, 5.55]], "Si": [[5.45, 2.84, 1.95], [4.41, 7.97, 3.48], [0.26, 3.81, 7.3], [5.91, 1.41, 4.36], [8.48, 2.76, 7.99], [3.36, 1.07, 3.1], [1.98, 3.1, 4.97], [8.71, 10.08, 1.66], [7.11, 3.37, 10.54], [9.32, 4.55, 1.5], [10.71, 10.57, 10.63], [1.99, 4.52, 9.85], [9.87, 7.91, 9.42], [3.57, 6.21, 10.04], [4.51, 3.18, 6.46], [10.8, 6.71, 6.75], [6.46, 4.93, 8.1], [5.46, 7.76, 0.74], [2.33, 8.28, 5.64], [9.16, 8.9, 5.57], [7.47, 0.17, 6.54]]}}, "density": {"method": "The volume that VASP's r²SCAN+rVV10 gave after the learned potential's quench.", "known_error": "It was 4% from the measured density (root mean square) in 45 oxide glasses and dense films.", "g_per_cm3": 2.24}, "thermal_conductivity": {"method": "Calculated by the harmonic theory of Allen and Feldman, in r²SCAN+rVV10 without spin, by our plane-wave PAW DFT code. That relaxed the cell's atoms again at its volume, to 0.003 eV/Å, and found its force constants by perturbation theory, at 500 eV and Γ. They were interpolated to 4×4×4 wavevectors, with the long-ranged forces of the Born charges. A mode's diffusivity sums its couplings to the others by the heat flux, and we gave that sum's delta function a Gaussian's standard deviation of 1.7 meV, which is four spacings of the lower half of the modes. The modes have Bose–Einstein statistics, and the structure is frozen at every temperature. Anharmonicity, the long free paths of sound waves, any electrons' heat and a film's interfaces are left out.", "known_error": "It usually reads low, and it failed its check on films. For about 55 bulk oxide glasses at room temperature, it gave a median 0.8 of the measured value, and 0.65 to 1.1 for eight in ten. About a quarter of those were measured as diffusivities, which we multiplied by our own heat capacities. For 19 oxide and nitride films the median was 0.8 too, but that range was 0.5 to 1.6, and it predicted the changes between one laboratory's films no better than assuming none. In–Zn and In–Ga–Zn oxides read 0.45 to 0.75, and no oxide of Hf or Zr could be checked. Other temperatures are nearly unchecked, and the cold values can be much lower still, as Si₃N₄'s was at 100 K.", "at_300_k_w_per_m_k": 0.827, "along_x_y_and_z_at_300_k_w_per_m_k": [0.965, 0.683, 0.834], "by_temperature_w_per_m_k": {"100 K": 0.411, "150 K": 0.567, "200 K": 0.679, "250 K": 0.763, "300 K": 0.827, "400 K": 0.918, "500 K": 0.977, "600 K": 1.02}}, "dielectric_response": {"method": "Perturbation theory in r²SCAN+rVV10 by our DFT code, on a shifted 2×2×2 mesh, with the ions' part from the harmonic modes at Γ. One soft mode can dominate that part in a cell.", "known_error": "These weren't themselves checked against measurements. In 356 oxide cells both constants were a median 2% above those of a method in VASP, whose static constant erred by about 25% against measured oxides. That one was 1.6 to 1.8 times too high for five of nine films with much La or Zr, and only 0.4 to 0.6 of the four highest measured constants, those of Nb₂O₅, SrTa₂O₆, LaLuO₃ and a bismuth borate.", "electronic_dielectric_constant": 2.22, "static_dielectric_constant": 3.99, "mean_born_charges_e": {"Al": 2.62, "B": 2.26, "O": -1.59, "Si": 3.21}}, "run_times": ["r²SCAN+rVV10 relaxation, perturbation theory with a field and Allen–Feldman sums in our DFT code (98 atoms): 317 s on 16 vCPUs (AMD EPYC)."]}